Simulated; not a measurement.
{"formula": "Ba2USe2S2", "space_group": "I4/mmm", "property": "orbital make-up of the electronic states", "method": {"name": "r²SCAN+rVV10, with Löwdin's projections of the states", "program": "our DFT code", "known_error": "In our tests on 61 crystals, our DFT code and VASP agreed within 0.05 eV on a centre and 1 point on a share nine times in ten, but another choice of orbitals often changes a share by 10 to 60% of itself, and typically moves a centre by 0.1 eV, or by 0.3 for an early metal's d and 0.7 for a metal's p."}, "notes": ["Our DFT code projects the states on free atoms' orbitals, made orthogonal by Löwdin's method, and our own script averages over energy, so counts and shares are approximate.", "A shell's centre is the mean energy of the middle 80% of its filled states, over all its element's atoms, and its marks are the means around their 10% and 90% points. Its count includes its share of the bonds, so a formally empty shell has one too.", "Energies are from the Fermi level, and states are counted down to −12 eV, or −17 for Ba 5p, U 6d, Se 4p and S 3p. A shell may have gaps between its marks, so its centre is a mean and needn't be a level. Weight in a distant band can pull a mark far out, and the centre too.", "In reality the 5f states of U are much changed by spin–orbit coupling and by correlation, which are left out, so their figures are only a rough guide.", "Densities of states are of both spins, and are converged to about 5%, except beside narrow peaks and in dips. Those at the Fermi level are averaged over about 0.1 eV, so beside a steep edge they take in its tail.", "The rest of the states lies in shells that aren't named, such as most elements' outer s, or in no orbital, as between the atoms. Most metals' empty p shells aren't projected on, so their neighbours' counts and shares take in part of that weight.", "The empty d shell of Ba is projected on for the shares, and not for the counts.", "The d shells of Ba and U are wide enough to take in part of the neighbours' states, so their weight in the filled states and at the Fermi level can be too high.", "These states are calculated without spin–orbit coupling, which would split Ba 5p and Se 4p.", "The remaining notes are on the crystal's structure and ground state.", "A partly filled 5f shell has several states in r²SCAN, and a calculation can end in one that is up to 0.1 eV per atom above the lowest, with another gap and another ranking of the magnetic orders.", "The ground state's moments on uranium are the spins alone, without the orbital moments that spin–orbit coupling brings. The real moments on uranium, and their order, may be quite different, or they may vanish.", "r²SCAN puts the filled 5f levels of uranium too high and the empty ones too low, which can close a gap, and then makes its magnetic order unreliable.", "r²SCAN+rVV10 can give a metal moments that are too large, or that the real one lacks, and can choose the wrong order."], "caution": "The crystal's structure or ground state is in some doubt; see the notes after the results.", "structure": {"cell": {"a": 5.202, "c": 16.53}, "sites": [["Ba", "4e", 0, 0, 0.3618], ["U", "2a", 0, 0, 0], ["Se", "4e", 0, 0, 0.1699], ["S", "4c", 0, 0.5, 0]], "relaxed_in": "r²SCAN+rVV10", "starting_structure": "a calculated one from the Alexandria database"}, "values": {"filled_shells": {"Ba 5p": {"electrons_per_atom": 6.0, "centre_eV": -14.24, "lower_mark_eV": -14.5, "upper_mark_eV": -13.5}, "U 6d": {"electrons_per_atom": 2.6, "centre_eV": null, "lower_mark_eV": null, "upper_mark_eV": -3.0}, "U 5f": {"electrons_per_atom": 3.0, "centre_eV": -1.37, "lower_mark_eV": -3.5, "upper_mark_eV": -0.1}, "Se 4p": {"electrons_per_atom": 5.0, "centre_eV": -2.65, "lower_mark_eV": -3.7, "upper_mark_eV": -2.0}, "S 3p": {"electrons_per_atom": 4.7, "centre_eV": -3.93, "lower_mark_eV": -5.1, "upper_mark_eV": -2.6}}, "states_at_the_fermi_level_per_eV_per_atom": 0.26, "mean_states_per_eV_per_atom_in_ranges_from_the_fermi_level": {"−1.5 to 0 eV": 0.19, "−0.3 to 0 eV": 0.36, "0 to 0.3 eV": 0.25, "0 to 1.5 eV": 0.77}, "shares_at_the_fermi_level_percent": {"U 5f": 77, "S 3p": 6, "Se 4p": 5, "U 6d": 4, "Ba 5d": 3, "the rest": 5}, "states_at_the_fermi_level_per_eV_per_atom_of_its_element": {"Ba 5d": 0.029, "U 6d": 0.069, "U 5f": 1.41, "Se 4p": 0.049, "S 3p": 0.051}}, "ground_state": {"method": "r²SCAN+rVV10", "program": "our DFT code", "energy_above_hull_meV_per_atom": 54, "magnetic_order": "ferromagnetic", "kind_of_order_is_decided_in_this_method": false}, "notes_on_the_results": {"notes": ["Part of U 6d lies far down, among the s bands, which pull its lower mark down to −13.6 eV, and can pull its centre too, which comes out at −5.92 eV, so neither is given as a value.", "Within 1.5 eV of the Fermi level the density of states, per eV and atom and averaged over about 0.1 eV, is highest (1.72) at +1.15 eV. Unaveraged, it is under 0.002, as in a gap or a very light band, from about −1.59 to −0.94 eV.", "The remaining notes are on the crystal's structure and ground state.", "The magnetic order is undecided, since the lowest states are too close to rank with confidence.", "The magnetic order is in doubt, since the runs that ranked the orders may have filled the orbitals differently.", "Spin–orbit coupling takes the ground state's density of states at the Fermi level from 0.26 to 0.56 per eV per atom. So large a change may come from a sharp peak, and is then unreliable."]}, "run_times": {"this_property": ["Our DFT code, r²SCAN+rVV10 single point with density of states, 2 runs (7 atoms, 7×7×7 k-mesh, 13×13×13 k-mesh for the density of states, spin-polarised): 59 to 62 s each on 16 vCPUs (Intel Xeon).", "Of these, the runs added for the analysis of the shells (methods run: r²SCAN+rVV10) used 16 vCPU-minutes.", "Of these, the runs added for the analysis of the Fermi level (methods run: r²SCAN+rVV10) used 17 vCPU-minutes.", "A calculation may also rest on runs that weren't added for it."]}}